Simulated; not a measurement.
{"formula": "B2AsP", "space_group": "I-42d", "property": "dielectric response", "method": {"name": "r²SCAN perturbation theory, at 0 K", "program": "dft", "known_error": "In our tests against measurements, in r²SCAN, electronic permittivities of main-group and closed-shell compounds were typically 4% too high (65 crystals), and static ones under 20 were 4% off (85, mostly measured at room temperature)."}, "notes": ["In our tests on crystals that have gaps under 1.5 eV and no Pb or Bi, the electronic permittivity was up to 40% off.", "The indices and the reflectance, at normal incidence, hold well below the gap and above the vibrations, and the polarisability is by Clausius and Mossotti's relation. A single permittivity is a mean over directions, and the single index and the reflectance follow from the mean electronic permittivity. The principal indices are listed lowest first, and the birefringence is their spread.", "Tensors have x along a and y in the plane of a and b, and a Born tensor is that of the atom at its site's listed position, with a row for each direction of the field.", "The listed frequencies are harmonic, at Γ and transverse, with each degenerate set given once. Stability away from Γ wasn't calculated.", "The static permittivity is for a cell that keeps its shape, so it leaves out any part from a piezoelectric strain.", "The remaining notes are on the crystal's structure and ground state.", "The gap in r²SCAN is typically 20 to 30% too narrow, by our tests."], "caution": "Some of these results are doubtful; see the notes after them.", "values": {"static_permittivity": 9.21, "electronic_permittivity": 9.12, "ionic_permittivity": 0.08, "refractive_index": 3.02, "principal_refractive_indices": [3.017, 3.022, 3.022], "birefringence": 0.006, "reflectance_below_the_gap": 0.253, "electronic_polarisability_Å3_per_formula_unit": 8.8, "static_permittivity_tensor": [[9.22, 0, 0], [0, 9.22, 0], [0, 0, 9.19]], "electronic_permittivity_tensor": [[9.14, 0, 0], [0, 9.14, 0], [0, 0, 9.1]], "born_charges_e": [{"site": "B", "mean": -0.44, "tensor": [[-0.44, 0, 0], [0, -0.43, 0.07], [0, 0.1, -0.45]]}, {"site": "As", "mean": 0.48, "tensor": [[0.46, -0.1, 0], [0.1, 0.46, 0], [0, 0, 0.51]]}, {"site": "P", "mean": 0.4, "tensor": [[0.41, 0.12, 0], [-0.12, 0.41, 0], [0, 0, 0.38]]}], "infrared_active_frequencies_cm-1": [224, 301, 348, 391, 637, 693, 718, 774, 791], "permittivity_that_each_adds": [0.0, 0.0, 0.0, 0.0, 0.0, 0.0, 0.01, 0.04, 0.02], "other_optical_frequencies_cm-1": [262, 472, 645, 647, 745, 771], "highest_polar_longitudinal_frequency_cm-1": 793}, "structure": {"cell": {"a": 4.659, "c": 9.305}, "sites": [["B", "8d", 0.2684, 0.25, 0.125], ["As", "4a", 0, 0, 0], ["P", "4b", 0, 0, 0.5]], "relaxed_in": "r²SCAN", "starting_structure": "a calculated one from the Alexandria database"}, "ground_state": {"method": "r²SCAN", "program": "dft", "energy_above_hull_meV_per_atom": 17, "magnetic_order": "none"}, "notes_on_the_results": {"notes": ["The k-mesh may be coarse for the vibrations. It wasn't refined further, since a small error in their forces would change the static permittivity by under 4%.", "Of the 0.08 that the ions add to the mean permittivity, 0.04 comes from the vibration at 774 cm⁻¹ (kinetic energy 76% B and 22% P) and 0.02 from that at 791 cm⁻¹ (80% B and 19% P). The polar vibrations' mean frequency, weighted by what each adds and taken over inverse squares, is 618 cm⁻¹. That leaves out those under 301 cm⁻¹, which together add under 0.01.", "The lowest optical vibration's kinetic energy is 88% As, and the highest one's 80% B and 19% P."]}, "run_times": {"this_property": ["r²SCAN DFPT Γ-point phonons, permittivity and Born charges with their ground state (8 atoms, 128 k-points, 432-point k-mesh for the density and further k-points of its own for the field's response): 41 s on 4 vCPUs (Intel Xeon 6975P-C)."]}}